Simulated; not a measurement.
{"formula": "KYMo2O8", "space_group": "Pbcn", "property": "relaxed structure and formation energy", "method": {"name": "r²SCAN", "program": "dft", "known_error": "On oxides and halides in our tests, it missed measured formation enthalpies by 0.07 eV per atom and volumes by 1% on average. Its competing phases and elements may have used any of our builds. Put on one zero, their energies agreed within 0.13 meV per atom in nine of ten, but about one magnetic run in fifty ended in another state."}, "notes": ["A learned potential took the relaxation's first steps, and DFT finished it. No distortion of lower symmetry was looked for, except any that an order of spins or orbitals brings, so the crystal may be unstable against one.", "The hull is built from a list of measured and predicted phases of these elements, in the same method. Most of those were relaxed by a learned potential and then loosely by DFT, which in a few left the potential's cell as it was.", "In our tests the cohesive energies of 22 transition metals missed by 0.4 eV per atom on average, and a compound carries its elements' errors in proportion.", "A label such as O1 counts that element's sites, in the structure's order.", "The formation energy is relative to bcc K, hcp Y (ferromagnetic in r²SCAN, unlike the real metal; the moments lower that metal by about 40 meV per Y atom), bcc Mo and O₂ molecules.", "In a wide-gap oxide of Ti, V, Nb, Ta, Mo or W, the gap in r²SCAN is typically 0 to 15% below the measured edge of absorption, by our tests."], "structure": {"cell": {"a": 5.073, "b": 18.434, "c": 7.953}, "sites": [["K", "4c", 0, 0.2267, 0.25], ["Y", "4c", 0, 0.9953, 0.25], ["Mo", "8d", 0.0209, 0.3989, 0.5118], ["O", "8d", 0.1066, 0.3124, 0.9816], ["O", "8d", 0.2311, 0.4017, 0.3348], ["O", "8d", 0.2408, 0.4069, 0.6865], ["O", "8d", 0.2502, 0.0349, 0.5033]], "relaxed_in": "r²SCAN", "before_relaxation": {"source": "a calculated one from the Materials Project", "space_group": "Pbcn", "cell": {"a": 5.147, "b": 18.941, "c": 8.103}, "sites": [["K", "4c", 0, 0.2242, 0.25], ["Y", "4c", 0, 0.9967, 0.25], ["Mo", "8d", 0.0225, 0.4, 0.5079], ["O", "8d", 0.0993, 0.3135, 0.9874], ["O", "8d", 0.2336, 0.4049, 0.3316], ["O", "8d", 0.2416, 0.4079, 0.6828], ["O", "8d", 0.2479, 0.0355, 0.5025]]}}, "values": {"formation_energy_eV_per_atom": -2.639, "energy_above_hull_meV_per_atom": 0, "cohesive_energy_eV_per_atom": 5.89, "band_gap_eV": 3.95, "gap_is_direct": true, "least_direct_gap_eV": 3.95, "density_g_per_cm3": 4.0, "volume_Å3_per_atom": 15.49, "magnetic_order": "none", "dimensions_of_bonding": 3, "is_polar": false, "nearest_neighbours_Å": {"Mo–O": 1.72, "Y–O": 2.29, "K–O": 2.71}, "neighbours": {"K": "8 O (6 at 2.71 to 2.84 and 2 at 3.50 Å) [2 more O at 3.66 Å]", "Y": "8 O at 2.29 to 2.49 Å [YO₈ square antiprism]", "Mo": "4 O at 1.72 to 1.84 Å [MoO₄ tetrahedron, angles 104 to 117°]", "O1": "1 Mo at 1.72 Å and 2 K at 2.71 and 2.81 Å", "O2": "1 Mo at 1.77 Å, 1 Y at 2.30 Å and 1 K at 3.50 Å", "O3": "1 Mo at 1.79 Å, 1 Y at 2.29 Å and 1 K at 2.84 Å", "O4": "1 Mo at 1.84 Å and 2 Y at 2.40 and 2.49 Å"}, "shortest_distances_of_other_pairs_Å": {"Y–Mo": 3.65, "Mo–Mo": 3.74, "K–Mo": 3.8, "Y–Y": 3.98}, "lowest_mixture_of_other_formulas": [{"formula": "Y2Mo3O12", "space_group": "C2/c", "share_of_atoms": 0.567, "formation_energy_eV_per_atom": -2.729, "structure_is_by_analogy": true}, {"formula": "K5YMo4O16", "space_group": "P2/m", "share_of_atoms": 0.433, "formation_energy_eV_per_atom": -2.448, "structure_is_by_analogy": true}], "energy_above_that_mixture_meV_per_atom": -31}, "measured": ["Measured: density 4.1 g/cm³ (orthorhombic, directly measured)."], "notes_on_the_results": {"notes": ["Through its 8 O, Y shares edges with 2 Y, and corners with 8 Mo. Through its 4 O, Mo shares corners with 4 Y. That count leaves out K.", "Another structure of this formula, one built by analogy with a form of KNdMo₂O₈, in space group C2/c, lies 8 meV per atom above the crystal.", "The relaxed crystal is itself among the listed phases, one from the Materials Project, and the Materials Project or the COD lists a sample in its space group.", "No moments survive from a start with parallel spins.", "The band gap is direct, at Γ."]}, "run_times": {"relaxation_and_ground_state": ["The learned potential PET-MAD, first guess at the structure, which DFT may not use (48 atoms): 23 s on 4 vCPUs (AMD EPYC).", "r²SCAN single point, 2 runs (48 atoms): 15 s (12 k-points, spin-polarised) and 20 s (48 k-points) on 16 vCPUs (AMD EPYC).", "r²SCAN relaxation (48 atoms, 12 k-points, 5 steps): 12 s on 16 vCPUs (AMD EPYC).", "r²SCAN single point with band energies, 2 runs (48 atoms, 12 k-points): 10 s (bands at 4 k-points) and 26 s (bands at 36 k-points) on 16 vCPUs (AMD EPYC).", "Together these used 24 vCPU-minutes."]}}